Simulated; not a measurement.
{"formula": "TiO2", "space_group": "I4_1/amd", "property": "point defect", "of": {"defect": "Sr on Ti's site"}, "method": {"name": "r²SCAN supercell at one k-point, searched from several starting structures in PBEsol, corrected for its size, and set against HSE06's band edges, with the energies of the states that are stable or nearly so from a larger supercell of 144 atoms", "program": "VASP 6.6.1, with our DFT code for the band edges and the permittivity, and pydefect 0.10.1 for the correction", "known_error": "This sort of defect wasn't checked systematically, but donors' levels deeper than 0.1 eV were 0.4 eV from measured ones on average, and anion vacancies' 0.6 eV; formation energies were 0.5 eV off for Schottky and Frenkel pairs, nearly all in halides, and a like calculation of neutral oxygen vacancies was 0.8 eV off; those tests had no larger supercell."}, "notes": ["Charges from 0 to −2 were calculated, in a supercell of 72 atoms whose images lie 9.6 Å apart. There, at one mean-value k-point, away from Γ, VASP relaxed eleven defect structures with PBEsol, and then, with r²SCAN, the best at each charge that the defect held. A relaxation stops, often at its first step in the second functional, once it is predicted to gain under 4 meV more in the first or 8 meV in the second, and that gain is counted. One that runs out of steps may have up to 50 meV left. The size correction (after Kumagai and Oba) uses a static permittivity of 27 to 57 by axis.", "This Sr has no valence electron left to give once the defect's charge is −2, so at 0 the further holes are on the host's atoms. Only the nearest neighbours are listed, so longer bonds may be left out. In such a compound of Ti, HSE06's gap may be too wide as well as too narrow, and the levels' depths err with it. The edges' error also passes into the formation energies of charged states, and of those with a shallow or localised carrier.", "The remaining notes are on the crystal's structure and ground state.", "The gap in r²SCAN is typically 20 to 30% too narrow, by our tests."], "caution": "Some of these results are doubtful; see the notes after them.", "structure": {"origin_choice": 2, "cell": {"a": 3.778, "c": 9.583}, "sites": [["Ti", "4a", 0, 0.75, 0.125], ["O", "8e", 0, 0.25, 0.0823]], "relaxed_in": "r²SCAN", "starting_structure": "a measured one from the Crystallography Open Database"}, "values": {"host_band_gap_eV": 3.64, "stable_charges": [0, -2], "further_charges_may_be_stable": true, "transition_levels": [{"charges": "0/-2", "above_valence_band_eV": 1.5, "below_conduction_band_eV": 2.14}], "formation_energy_with_fermi_level_at_valence_band_top_eV": {"0": 5.58, "-1": 7.37, "-2": 8.57}, "formation_energy_with_fermi_level_in_mid_gap_eV": 4.94, "growth_for_these_energies": {"favours_the_defect": "most", "chemical_potentials_from_elements_at_0_K_eV": {"Sr": -6.19, "Ti": -7.78}, "in_equilibrium_with": ["O₂ gas at 1000 K and 1 bar", "solid SrTiO₃ from the Materials Project"]}}, "ground_state": {"method": "r²SCAN", "program": "our DFT code", "energy_above_hull_meV_per_atom": 0, "magnetic_order": "none"}, "notes_on_the_results": {"notes": ["Aligned by the mean electrostatic potential, HSE06's valence-band top lies 0.63 eV below r²SCAN's, and its conduction-band bottom 0.49 eV above r²SCAN's, whose gap is 2.51 eV with the supercell's settings. Unless it is said below, a deep level stays put while those edges move, so its depth changes by that edge's shift.", "With r²SCAN, VASP also relaxed the states that are stable or nearly so in a larger supercell, of 144 atoms whose images lie 12.2 Å apart, and corrected them likewise. That changed their energies by −0.11 eV at 0, +0.02 eV at −1 and +0.07 eV at −2. The results include those changes, while the structures, the relaxation that follows a capture and any other state's energy are the first cell's. Counting from the valence-band top, the first cell alone gave (0/−2) at 1.41 eV.", "The level (0/−2) takes more than one electron at once (negative U), and there the charge −1 lies 0.29 eV higher.", "At a charge of −2, it has 6 O at 2.21 to 2.39 Å, where Ti had 6 O at 1.93 to 1.99 Å. At a charge of 0, it has 6 O at 2.25 to 2.52 Å, where Ti had 6 O at 1.93 to 1.99 Å, and lies 0.6 Å off the site, and one O atom has moved 1.2 Å away from the defect's site, and two O have formed a bond of 1.48 Å.", "At a charge of 0 the defect can capture an electron from the conduction-band bottom, which frees 1.85 eV. Its luminescence isn't settled, since with the atoms held the charge of −1 didn't stay on the defect, so these numbers are only for information. The atoms then move, by 9.9 amu^½ Å in mass-weighted distance, and give 2.16 eV to phonons, which is more than that, so it gives off no light. Of that relaxation, 0.11 eV is the correction for the cell's size, mostly for the ions' polarisation beyond it. The motion and its forces are only those within the cell. By the forces that set off that motion, the phonons' mean energy is 10 meV, and so the Huang–Rhys factor is 210. The two states' parabolas cross 0.01 eV up, which is the classical barrier to capture without light. Any error in HSE06's gap passes into these energies. This capture is at the level (0/−1), 1.78 eV above the valence-band top and 1.85 eV below the conduction-band bottom. That isn't among the levels above, since the state at a charge of −1 misses being stable by 0.29 eV where it comes nearest. In that state, with one unpaired electron and 72% of the atoms' spin on one O, it has 6 O at 2.21 to 2.44 Å, where Ti had 6 O at 1.93 to 1.99 Å.", "No run was made at a positive charge, since the search stops where PBEsol shows no level of the defect's own for more holes, so such a state isn't ruled out.", "O₂ is taken as no richer than at 1000 K and 1 bar, and all else is at 0 K. The supercell's shape and volume were held, and the strain around this Sr reaches its images, so the formation energies may be too high or too low.", "The functionals r²SCAN, HSE06 and DD-RSH-CAM agree that this defect can turn negative (an acceptor level), but not on its charges: in r²SCAN and HSE06 it is stable at a charge of 0 and −2; in DD-RSH-CAM at 0, −1 and −2. A level counts here however deep it is, and needn't dope the crystal. Further charges may be stable in each. The one level that can be compared is (0/−2): r²SCAN and HSE06 put it 41% and 44% of the way up their gaps, and differ by 3% of the gap. These results aren't independent: each hybrid starts from r²SCAN's structures and spins and tries no other charge, and r²SCAN takes HSE06's band edges."]}, "run_times": {"this_property": ["Our DFT code, r²SCAN single point (6 atoms, 147 k-points): 3 s on 4 vCPUs (AMD EPYC).", "Our DFT code, HSE06 single point with band energies (6 atoms, 147 k-points, bands at 5 k-points): 23 s on 16 vCPUs (AMD EPYC).", "Our DFT code, r²SCAN single point with band energies (6 atoms, 243 k-points, bands at 4 k-points): 7 s on 4 vCPUs (AMD EPYC).", "Our DFT code, r²SCAN DFPT Γ-point phonons, permittivity and Born charges with their ground state (6 atoms, 200 k-points, further k-points of its own for the field's response): 23 s on 4 vCPUs (Intel Xeon).", "pydefect, finite-size charge corrections, 13 runs: 2 to 3 s each on 4 vCPUs, summing to 29 s.", "Its runs, timed or not, include those on the perfect crystal, and any on an element, but not those behind its hull of competing phases."]}}